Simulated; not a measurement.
{"formula": "La2SbN", "space_group": "P4/nmm", "property": "optical response and colour of a metal", "method": {"name": "r²SCAN+rVV10", "program": "dft", "known_error": "In our tests on 21 metals, its reflectance near 633 nm missed the measured one by 4 percentage points in the median, but by 19 to 28 in copper, TiN and AuAl₂, and in an earlier test by 38 in VN."}, "notes": ["The spectrum is that of independent particles, without local fields or spin–orbit coupling. The free electrons' damping isn't calculated, but taken as 0.1 eV. The transitions between bands are smeared by 0.1 eV, and their lifetimes, which would smooth peaks and dips, are left out.", "A reflectance is a flat surface's at normal incidence, and the colour is that of its mirror reflection in daylight. They and ε are means over polarisations. The film is free-standing and has that mean ε, and the sunlight is AM1.5G. The sphere is far smaller than the wavelength, and a value for a range is a mean over photon energy.", "r²SCAN+rVV10 misplaces the f levels of La, so the transitions from or to them are unreliable."], "caution": "Some of these results are doubtful; see the notes after them.", "values": {"unscreened_plasma_energy_of_free_electrons_eV": null, "polarisation_of_plasmon_and_onset": "none, as they are those of the mean ε", "lowest_plasmon_eV": null, "interband_onset_eV": null, "reflectance_percent": {"450 nm": 35, "550 nm": 35, "633 nm": 35, "650 nm": 35}, "permittivity_at_633_nm": {"ε1": 12, "ε2": 6.6}, "interband_ε2": {"0.5 eV": 5.1, "0.75 eV": 4.8, "1 eV": 4.1, "1.25 eV": 4.4, "1.5 eV": 5.2, "2 eV": 6.7, "3 eV": 9.7, "5 eV": 9.0}, "colour_CIELAB": {"L*": 66, "a*": -1, "b*": 0, "C*": 1}, "sunlight_absorbed_by_an_opaque_piece_percent": 65, "daylight_through_a_10_nm_film_percent": 42, "width_of_hyperbolic_range_eV": 0.0, "absorption_of_a_small_sphere_in_water_um2_per_um3": {"400 to 700 nm": 8.4, "700 to 1350 nm": 2.5}, "mean_interband_ε2_from_800_to_2500_nm": 4.7}, "structure": {"origin_choice": 2, "cell": {"a": 4.775, "c": 9.41}, "sites": [["La", "2a", 0.75, 0.25, 0], ["La", "2c", 0.25, 0.25, 0.3309], ["Sb", "2c", 0.25, 0.25, 0.7009], ["N", "2c", 0.25, 0.25, 0.0902]], "relaxed_in": "r²SCAN+rVV10", "starting_structure": "a calculated one, made by putting other elements into a structure from the Materials Project or the Crystallography Open Database and relaxing it with the learned potential PET-OMat"}, "ground_state": {"method": "r²SCAN+rVV10", "program": "dft", "energy_above_hull_meV_per_atom": 0, "magnetic_order": "none"}, "notes_on_the_results": {"notes": ["In this method it is a semimetal, whose few free carriers depend on how the Fermi level is smeared. Their plasma energy comes out about 0.4 eV, which is too rough to count as a value, and the plasmon gets none either.", "Up to 8 eV, the mean ε₂ of the transitions between bands has local peaks of 5.4 at 0.6 eV and 12 at 3.8 eV. It is already over 1 at 0.3 eV, the lowest energy that is looked at, so no onset is given.", "At 633 nm, depending on the polarisation, it reflects 33% across c and 38% along c, a contrast of 4 points by the unrounded values.", "The absorption of a small sphere of it in water has no strong, clear peak between 0.5 and 5 eV, but rises to 45 μm² per μm³ by 5 eV. The sphere's plasmon needs ε₁ near −3.5 and a small ε₂.", "From 5.17 eV to 5.87 eV, ε₁ is negative for one polarisation and positive for another, and that is the widest of several such stretches. But to count as hyperbolic it has to be larger in size than ε₂ in both, and no such range is 0.05 eV wide. Within that stretch it comes nearest at 5.67 eV, where ε is −2.1 + 7.7i across c and 2.4 + 9.1i along c.", "The remaining notes are on the crystal's structure and ground state.", "The ground state's bands, in r²SCAN+rVV10, touch or overlap only slightly, and that functional can close a real gap."]}, "run_times": {"this_property": ["r²SCAN+rVV10 single point with independent-particle optics (8 atoms, 294 k-points, 108 empty bands): 41 min on 4 vCPUs (AMD EPYC)."]}}